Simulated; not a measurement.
{"formula": "Cs4AgIBr2", "space_group": "P2/m", "property": "band gap", "method": {"name": "HSE06, without phonons or spin–orbit coupling, but for the values that name the coupling", "program": "dft", "known_error": "In our tests on 80 compounds of Cu or Ag, HSE06 missed the measured gap by 0.35 eV on average, and was usually too narrow."}, "notes": ["The change that spin–orbit coupling makes to the gap is from HSE06 made self-consistent with it.", "Coordinates of k are in the reciprocal axes of the conventional cell."], "structure": {"cell": {"a": 9.063, "b": 5.213, "c": 9.088, "beta": 109.25}, "sites": [["Cs", "2m", 0.2415, 0, 0.7343], ["Cs", "2n", 0.252, 0.5, 0.264], ["Ag", "1a", 0, 0, 0], ["I", "1e", 0.5, 0.5, 0], ["Br", "1f", 0, 0.5, 0.5], ["Br", "1g", 0.5, 0, 0.5]], "relaxed_in": "r²SCAN+rVV10", "starting_structure": "a calculated one from the Alexandria database"}, "values": {"band_gap_eV": 2.54, "gap_type": "indirect", "valence_top_at": "zone-boundary point k = (0, 0.5, 0.5)", "conduction_bottom_at": "zone-boundary point k = (0, 0, 0.5)", "least_direct_gap_eV": 2.66, "least_direct_gap_at": "zone-boundary point k = (0, 0.5, 0)", "band_gap_with_spin_orbit_eV": 2.54, "least_direct_gap_with_spin_orbit_eV": 2.65}, "ground_state": {"method": "r²SCAN+rVV10", "program": "dft", "energy_above_hull_meV_per_atom": 97, "band_gap_eV": 2.29, "band_gap_with_spin_orbit_eV": 2.28, "magnetic_order": "none"}, "run_times": {"this_property": ["HSE06 single point with band energies, 2 runs (8 atoms): 11 s (12 k-points, bands at 2 k-points) and 32 s (45 k-points, bands at 8 k-points) on 16 vCPUs (Intel Xeon).", "HSE06+SOC single point with band energies (8 atoms, 12 k-points, bands at 2 k-points): 68 s on 16 vCPUs (Intel Xeon).", "Together these used 30 vCPU-minutes."]}}